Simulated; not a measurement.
{"material": "PtSi on GaSb(001)", "family": "semiconductors under one contact", "design": {"semiconductor": "GaSb", "face": "(001)", "contact": "PtSi"}, "name": "PtSi on GaSb(001)", "semiconductor": "GaSb", "semiconductor_face": "(001)", "contact": "PtSi", "contact_structure": "MnP type", "contact_space_group": "Pnma", "spin": "none, so any magnetic order is left out", "terminating_element": null, "segregated_element": null, "method": "Periodic cells of alternating semiconductor and contact, each with two interfaces and its own orientation of the contact, which takes the strain. The learned potential PET-MAD chose each cell's endings and arrangement. Our DFT code then relaxed all but the semiconductor's middle in r²SCAN (PAW, 480 eV). A barrier joins r²SCAN's Fermi level to the bulk's HSE06 band edges through the electrostatic potential in that middle, with spin–orbit coupling in the valence edge. It and the interface energy are means of the cell's two interfaces. The interface energy is against the bulk semiconductor and the strained contact, whose strain energy is the learned potential's, at the chemical potentials given, which are in the middle of any range that is left free, and against the pure element for any added atoms. That with no reservoir has each cell at the potentials that favour it least, of those that the two crystals allow. A relaxation has settled once its forces are under 0.12 eV/Å and the next step promises under 0.03 eV, or once they are under 0.35 eV/Å and two steps have gained under 0.03 eV.", "check_against_measurements": {"summary": "The calculated electron barriers were compared with 84 published values, for cleanly laid metals and a few silicides on 16 semiconductors, and their difference between two semiconductors under one contact was 0.42 eV off (root mean square), or 0.38 eV without two partly finished cases. Diamond, SiC, GaN and ZnO were then set aside, as their barriers had been 0.6 to 1.2 eV off in separate checks of changing the contact, and on the other eleven it was 0.30 eV off, against 0.58 eV for predicting none, with barriers that were 0.16 eV too low on average, and nearly 0.4 eV on ZnS, ZnTe and CdTe. The difference between two contacts on one III–V crystal was worse than predicting none, and so was that between two nitrides or other such compounds on Si or Ge. On Ge, counting a later comparison, six of the seven contacts that were calculated under 0.35 eV measure 0.49 to 0.60. The ordered alloys, InAs, GaSb, AlSb, AlP, BP, BAs, BeTe, CdSe, the polar faces of CdS, compound contacts on any of these but Si and Ge, hole barriers, interface energies and the effect of changing the face are unchecked.", "properties": {"electron barrier": {"bar": "missed, with an error in a change of 0.42 eV, against a bar of 0.40 and 1.50 for predicting no change, once two partly finished cases are counted", "least_change_taken_as_resolved": "0.45 eV"}}, "failed": {"a barrier's change between two contacts on one III–V crystal": "an error in a change of 0.22 eV, against a bar of 0.40 and 0.17 for predicting no change", "a barrier's change between two nitrides or other such compounds on Si or Ge": "an error in a change of 0.36 eV, against a bar of 0.40 and 0.26 for predicting no change"}}, "notes": ["every interface is clean and at 0 K; the search lets the outer 3 to 4 Å of each crystal mix, which for a reactive metal can take up most or all of the contact, as that may be only 11 Å thick", "the search is short and can miss the lowest arrangement, and the barriers have no image lowering or band bending", "the k-mesh is shifted to leave out the zone's centre, so states at a band's very edge aren't sampled; a negative barrier means that the Fermi level lies in the band, and its size is rough", "VASP supplied the band edges' small steps from the k-mesh to the true extrema, and the spin–orbit shift"], "caution": "Some of these results are doubtful; see the notes after them.", "electron_barrier_eV": 0.35, "hole_barrier_eV": 0.19, "hse06_band_gap_eV": 0.54, "interface_energy_J_per_m2": 0.47, "interface_energy_with_no_reservoir_J_per_m2": 1.08, "values_are": "means over the cells", "cells_without_a_result": 0, "barrier_standard_error_eV": 0.12, "barrier_standard_error_is": "from the difference between a cell's two interfaces", "chemical_potentials_against_the_elements_eV": {"Ga": -0.23, "Sb": -0.23, "Pt": -0.69, "Si": -0.69}, "cells": [{"contact_face": "(100)", "contact_strains_percent": [3.1, 1.8], "area_angstrom2": 112.8, "formula": "Ga53Pt50Sb51Si40", "electron_barrier_eV": 0.42, "hole_barrier_eV": 0.12, "interface_energy_J_per_m2": 0.44, "rough_electron_barriers_at_the_semiconductors_upper_and_lower_faces_from_the_field_in_its_middle_eV": [0.6, 0.24], "k_mesh": [4, 2, 1], "largest_force_eV_per_angstrom": 0.092, "relaxation_settled": true, "thickest_mixed_layer_angstrom": 0.0, "contact_atoms": 90, "contact_atoms_over_3.6_angstrom_from_the_semiconductors": 55, "structure_from_the_learned_potential": {"lattice_angstrom": [[4.336, 4.336, 0.0], [-13.008, 13.008, 0.0], [-6.019, 4.834, 38.749]], "species": ["Pt", "Pt", "Pt", "Pt", "Pt", "Pt", "Pt", "Pt", "Pt", "Pt", "Si", "Si", "Si", "Si", "Si", "Si", "Si", "Si", "Si", "Si", "Pt", "Pt", "Pt", "Pt", "Pt", "Pt", "Pt", "Pt", "Pt", "Pt", "Ga", "Ga", "Ga", "Sb", "Sb", "Ga", "Ga", "Ga", "Sb", "Sb", "Sb", "Sb", "Sb", "Sb", "Sb", "Sb", "Ga", "Ga", "Ga", "Ga", "Ga", "Ga", "Sb", "Sb", "Sb", "Sb", "Sb", "Sb", "Ga", "Ga", "Ga", "Ga", "Ga", "Ga", "Sb", "Sb", "Sb", "Sb", "Sb", "Sb", "Ga", "Ga", "Ga", "Ga", "Ga", "Ga", "Sb", "Sb", "Sb", "Sb", "Sb", "Sb", "Ga", "Ga", "Ga", "Ga", "Ga", "Ga", "Sb", "Sb", "Sb", "Sb", "Sb", "Sb", "Ga", "Ga", "Ga", "Ga", "Ga", "Ga", "Sb", "Sb", "Sb", "Sb", "Sb", "Sb", "Ga", "Ga", "Ga", "Ga", "Ga", "Ga", "Sb", "Sb", "Sb", "Sb", "Sb", "Sb", "Ga", "Ga", "Ga", "Ga", "Ga", "Sb", "Sb", "Sb", "Ga", "Ga", "Ga", "Sb", "Sb", "Ga", "Ga", "Ga", "Pt", "Pt", "Pt", "Pt", "Pt", "Pt", "Pt", "Pt", "Pt", "Pt", "Si", "Si", "Si", "Si", "Si", "Si", "Si", "Si", "Si", "Si", "Pt", "Pt", "Pt", "Pt", "Pt", "Pt", "Pt", "Pt", "Pt", "Pt", "Si", "Si", "Si", "Si", "Si", "Si", "Si", "Si", "Si", "Si", "Pt", "Pt", "Pt", "Pt", "Pt", "Pt", "Pt", "Pt", "Pt", "Pt", "Si", "Si", "Si", "Si", "Si", "Si", "Si", "Si", "Si", "Si"], "cartesian_positions_angstrom": [[-2.359, 2.809, -16.758], [-7.118, 11.121, -16.764], [0.738, 3.254, -16.757], [-1.907, 5.888, -16.728], [-10.15, 10.652, -16.742], [-7.537, 8.03, -16.698], [-12.747, 13.246, -16.717], [-4.951, 5.407, -16.651], [-9.72, 13.693, -16.674], [-4.508, 8.493, -16.632], [0.341, 5.506, -15.718], [-4.859, 10.759, -15.668], [-7.481, 13.359, -15.656], [-2.274, 8.153, -15.578], [-10.042, 15.938, -15.612], [-0.464, 2.078, -14.949], [-8.308, 9.944, -14.936], [-3.11, 4.67, -14.909], [-10.861, 12.539, -14.852], [-5.747, 7.379, -14.817], [-6.624, 11.513, -14.078], [-1.458, 6.29, -14.046], [1.646, 6.74, -14.05], [1.075, 3.795, -14.06], [-6.226, 14.603, -13.999], [-3.696, 12.091, -13.938], [-1.005, 9.468, -13.909], [-8.789, 17.191, -13.937], [-4.082, 9.041, -13.896], [-9.229, 14.181, -13.886], [-3.604, 6.814, -12.789], [-6.348, 9.317, -12.774], [-1.175, 4.091, -12.762], [-8.819, 11.843, -12.563], [1.495, 1.545, -12.501], [2.392, 4.988, -12.329], [-5.492, 12.824, -12.282], [-7.819, 15.484, -12.186], [-0.139, 7.553, -12.18], [-2.706, 10.199, -11.925], [-11.066, 12.691, -10.122], [-6.498, 9.421, -10.033], [-2.378, 7.8, -10.042], [-2.113, 4.071, -10.002], [-6.434, 12.388, -9.843], [2.151, 5.35, -9.781], [-8.824, 12.924, -8.552], [-0.184, 8.641, -8.557], [-4.372, 8.7, -8.514], [4.284, 4.44, -8.451], [-8.603, 8.683, -8.436], [-0.024, 4.455, -8.41], [-8.698, 10.835, -6.891], [-8.715, 15.171, -7.005], [-4.394, 6.498, -6.974], [-4.27, 10.834, -6.907], [0.058, 2.242, -6.887], [-0.016, 6.576, -6.857], [-2.168, 10.84, -5.366], [-6.504, 10.84, -5.366], [-2.168, 2.168, -5.366], [-2.168, 6.504, -5.366], [-10.84, 10.84, -5.366], [2.168, 2.168, -5.366], [-6.504, 8.672, -3.833], [-6.504, 13.008, -3.833], [-2.168, 4.336, -3.833], [-2.168, 8.672, -3.833], [-10.84, 13.008, -3.833], [2.168, 4.336, -3.833], [-4.336, 4.336, -2.3], [-4.336, 8.672, -2.3], [0.0, 0.0, -2.3], [0.0, 4.336, -2.3], [-8.672, 8.672, -2.3], [-8.672, 13.008, -2.3], [-4.336, 6.504, -0.766], [-4.336, 10.84, -0.766], [0.0, 2.168, -0.766], [0.0, 6.504, -0.766], [-8.672, 10.84, -0.766], [-8.672, 15.176, -0.766], [-2.168, 2.168, 0.766], [-2.168, 6.504, 0.766], [-10.84, 10.84, 0.766], [2.168, 2.168, 0.766], [-6.504, 6.504, 0.766], [-6.504, 10.84, 0.766], [-2.168, 4.336, 2.3], [-2.168, 8.672, 2.3], [-10.84, 13.008, 2.3], [2.168, 4.336, 2.3], [-6.504, 8.672, 2.3], [-6.504, 13.008, 2.3], [0.0, 0.0, 3.833], [0.0, 4.336, 3.833], [-8.672, 8.672, 3.833], [-8.672, 13.008, 3.833], [-4.336, 4.336, 3.833], [-4.336, 8.672, 3.833], [0.0, 2.168, 5.366], [0.0, 6.504, 5.366], [-8.672, 10.84, 5.366], [-8.672, 15.176, 5.366], [-4.336, 6.504, 5.366], [-4.336, 10.84, 5.366], [-10.887, 10.818, 6.925], [2.224, 2.144, 6.95], [-6.566, 6.531, 6.943], [-6.436, 10.793, 6.973], [-2.209, 2.144, 6.858], [-2.132, 6.53, 6.862], [-2.248, 4.335, 8.306], [-2.198, 8.646, 8.437], [-6.458, 12.994, 8.486], [-10.851, 12.987, 8.5], [2.102, 4.388, 8.48], [-6.526, 8.633, 8.607], [-8.654, 12.201, 9.789], [-4.35, 5.108, 9.728], [-4.283, 7.658, 9.805], [-0.164, 3.902, 9.825], [-8.737, 9.646, 9.98], [-0.129, 1.138, 10.216], [-5.805, 10.371, 11.923], [2.207, 2.482, 11.985], [-0.435, 4.983, 12.036], [-8.363, 12.947, 12.095], [-3.275, 7.774, 12.068], [-6.659, 6.952, 12.358], [-3.985, 4.274, 12.353], [-9.167, 9.48, 12.48], [-1.304, 1.605, 12.67], [-11.768, 12.078, 12.837], [-2.296, 5.938, 13.684], [0.753, 6.346, 13.77], [-7.021, 14.133, 13.835], [-1.898, 9.002, 13.784], [-7.49, 11.123, 13.875], [-10.094, 13.712, 13.902], [0.352, 3.291, 13.866], [-4.538, 11.618, 13.898], [-4.978, 8.585, 13.877], [3.344, 3.746, 13.986], [-9.718, 11.435, 14.741], [-1.92, 3.691, 14.691], [-4.557, 6.311, 14.69], [-7.223, 8.883, 14.753], [0.647, 1.072, 14.818], [-1.068, 7.187, 15.408], [-3.626, 9.79, 15.489], [1.536, 4.642, 15.514], [-6.264, 12.424, 15.551], [-8.821, 14.972, 15.567], [1.175, 6.901, 16.503], [-2.694, 5.565, 16.49], [-1.368, 9.436, 16.508], [-6.59, 14.664, 16.596], [-3.994, 12.014, 16.586], [-7.905, 10.789, 16.615], [-10.496, 13.381, 16.632], [-0.082, 2.981, 16.593], [-5.287, 8.169, 16.588], [3.775, 4.251, 16.648], [-0.468, 5.22, 17.516], [-3.042, 7.787, 17.51], [-5.669, 10.39, 17.577], [-8.262, 13.012, 17.604], [2.144, 2.595, 17.6], [-3.923, 4.334, 18.242], [-6.526, 6.9, 18.259], [-9.146, 9.521, 18.298], [-11.74, 12.126, 18.32], [-1.349, 1.733, 18.27], [0.751, 6.425, 19.253], [-1.84, 9.005, 19.259], [-4.433, 11.624, 19.289], [-7.051, 14.228, 19.344], [3.357, 3.834, 19.335], [-2.272, 5.975, 19.287], [-4.894, 8.56, 19.295], [-7.497, 11.164, 19.328], [-10.088, 13.772, 19.368], [0.315, 3.361, 19.297], [-1.939, 3.736, 20.305], [-4.513, 6.296, 20.302], [-7.121, 8.916, 20.332], [-9.744, 11.524, 20.384], [0.682, 1.121, 20.355], [-1.069, 7.172, 21.052], [-3.64, 9.754, 21.023], [-6.275, 12.38, 21.054], [-8.861, 14.975, 21.095], [1.54, 4.591, 21.038]]}, "structure_relaxed_in_r2scan": {"lattice_angstrom": [[4.336, 4.336, 0.0], [-13.008, 13.008, 0.0], [-6.029, 4.813, 38.692]], "species": ["Pt", "Pt", "Pt", "Pt", "Pt", "Pt", "Pt", "Pt", "Pt", "Pt", "Si", "Si", "Si", "Si", "Si", "Si", "Si", "Si", "Si", "Si", "Pt", "Pt", "Pt", "Pt", "Pt", "Pt", "Pt", "Pt", "Pt", "Pt", "Ga", "Ga", "Ga", "Sb", "Sb", "Ga", "Ga", "Ga", "Sb", "Sb", "Sb", "Sb", "Sb", "Sb", "Sb", "Sb", "Ga", "Ga", "Ga", "Ga", "Ga", "Ga", "Sb", "Sb", "Sb", "Sb", "Sb", "Sb", "Ga", "Ga", "Ga", "Ga", "Ga", "Ga", "Sb", "Sb", "Sb", "Sb", "Sb", "Sb", "Ga", "Ga", "Ga", "Ga", "Ga", "Ga", "Sb", "Sb", "Sb", "Sb", "Sb", "Sb", "Ga", "Ga", "Ga", "Ga", "Ga", "Ga", "Sb", "Sb", "Sb", "Sb", "Sb", "Sb", "Ga", "Ga", "Ga", "Ga", "Ga", "Ga", "Sb", "Sb", "Sb", "Sb", "Sb", "Sb", "Ga", "Ga", "Ga", "Ga", "Ga", "Ga", "Sb", "Sb", "Sb", "Sb", "Sb", "Sb", "Ga", "Ga", "Ga", "Ga", "Ga", "Sb", "Sb", "Sb", "Ga", "Ga", "Ga", "Sb", "Sb", "Ga", "Ga", "Ga", "Pt", "Pt", "Pt", "Pt", "Pt", "Pt", "Pt", "Pt", "Pt", "Pt", "Si", "Si", "Si", "Si", "Si", "Si", "Si", "Si", "Si", "Si", "Pt", "Pt", "Pt", "Pt", "Pt", "Pt", "Pt", "Pt", "Pt", "Pt", "Si", "Si", "Si", "Si", "Si", "Si", "Si", "Si", "Si", "Si", "Pt", "Pt", "Pt", "Pt", "Pt", "Pt", "Pt", "Pt", "Pt", "Pt", "Si", "Si", "Si", "Si", "Si", "Si", "Si", "Si", "Si", "Si"], "cartesian_positions_angstrom": [[-2.345, 2.825, -16.756], [-7.114, 11.123, -16.739], [0.721, 3.272, -16.734], [-1.931, 5.919, -16.686], [-10.115, 10.666, -16.75], [-7.534, 8.056, -16.682], [-12.727, 13.271, -16.722], [-4.903, 5.446, -16.613], [-9.737, 13.67, -16.618], [-4.522, 8.482, -16.548], [0.319, 5.498, -15.708], [-4.869, 10.755, -15.652], [-7.496, 13.362, -15.666], [-2.284, 8.173, -15.555], [-10.056, 15.919, -15.614], [-0.472, 2.092, -14.932], [-8.312, 9.942, -14.941], [-3.122, 4.693, -14.875], [-10.899, 12.53, -14.839], [-5.762, 7.372, -14.753], [-6.648, 11.506, -14.064], [-1.466, 6.29, -14.024], [1.616, 6.768, -14.071], [1.048, 3.779, -14.038], [-6.216, 14.589, -14.012], [-3.705, 12.098, -13.934], [-1.02, 9.45, -13.872], [-8.83, 17.212, -13.954], [-4.108, 9.061, -13.833], [-9.264, 14.161, -13.833], [-3.61, 6.812, -12.828], [-6.38, 9.327, -12.733], [-1.162, 4.069, -12.768], [-8.819, 11.853, -12.513], [1.477, 1.525, -12.424], [2.357, 5.013, -12.359], [-5.504, 12.829, -12.296], [-7.829, 15.492, -12.241], [-0.146, 7.486, -12.146], [-2.738, 10.184, -11.888], [-11.019, 12.462, -10.093], [-6.493, 9.476, -9.996], [-2.346, 7.849, -10.014], [-2.087, 3.955, -10.001], [-6.448, 12.418, -9.84], [2.171, 5.31, -9.798], [-8.821, 12.941, -8.533], [-0.159, 8.64, -8.536], [-4.346, 8.737, -8.485], [4.343, 4.425, -8.471], [-8.603, 8.717, -8.43], [-0.015, 4.445, -8.402], [-8.691, 10.854, -6.879], [-8.727, 15.183, -6.984], [-4.392, 6.51, -6.969], [-4.27, 10.867, -6.898], [0.066, 2.226, -6.894], [-0.016, 6.57, -6.855], [-2.168, 10.84, -5.366], [-6.504, 10.84, -5.366], [-2.168, 2.168, -5.366], [-2.168, 6.504, -5.366], [-10.84, 10.84, -5.366], [2.168, 2.168, -5.366], [-6.504, 8.672, -3.833], [-6.504, 13.008, -3.833], [-2.168, 4.336, -3.833], [-2.168, 8.672, -3.833], [-10.84, 13.008, -3.833], [2.168, 4.336, -3.833], [-4.336, 4.336, -2.3], [-4.336, 8.672, -2.3], [0.0, 0.0, -2.3], [0.0, 4.336, -2.3], [-8.672, 8.672, -2.3], [-8.672, 13.008, -2.3], [-4.336, 6.504, -0.766], [-4.336, 10.84, -0.766], [0.0, 2.168, -0.766], [0.0, 6.504, -0.766], [-8.672, 10.84, -0.766], [-8.672, 15.176, -0.766], [-2.168, 2.168, 0.766], [-2.168, 6.504, 0.766], [-10.84, 10.84, 0.766], [2.168, 2.168, 0.766], [-6.504, 6.504, 0.766], [-6.504, 10.84, 0.766], [-2.168, 4.336, 2.3], [-2.168, 8.672, 2.3], [-10.84, 13.008, 2.3], [2.168, 4.336, 2.3], [-6.504, 8.672, 2.3], [-6.504, 13.008, 2.3], [0.0, 0.0, 3.833], [0.0, 4.336, 3.833], [-8.672, 8.672, 3.833], [-8.672, 13.008, 3.833], [-4.336, 4.336, 3.833], [-4.336, 8.672, 3.833], [0.0, 2.168, 5.366], [0.0, 6.504, 5.366], [-8.672, 10.84, 5.366], [-8.672, 15.176, 5.366], [-4.336, 6.504, 5.366], [-4.336, 10.84, 5.366], [-10.895, 10.837, 6.924], [2.218, 2.162, 6.94], [-6.557, 6.555, 6.946], [-6.444, 10.794, 6.973], [-2.201, 2.186, 6.836], [-2.132, 6.556, 6.837], [-2.235, 4.37, 8.277], [-2.202, 8.651, 8.42], [-6.461, 13.026, 8.465], [-10.82, 13.029, 8.511], [2.088, 4.429, 8.443], [-6.536, 8.648, 8.631], [-8.622, 12.186, 9.786], [-4.352, 5.166, 9.654], [-4.256, 7.686, 9.801], [-0.159, 3.971, 9.8], [-8.765, 9.647, 9.977], [-0.172, 1.209, 10.122], [-5.801, 10.375, 11.977], [2.192, 2.431, 11.995], [-0.44, 4.938, 12.055], [-8.339, 12.939, 12.095], [-3.289, 7.809, 12.073], [-6.695, 6.915, 12.384], [-3.977, 4.237, 12.289], [-9.159, 9.47, 12.473], [-1.258, 1.537, 12.659], [-11.734, 12.023, 12.889], [-2.309, 5.913, 13.681], [0.791, 6.329, 13.719], [-6.99, 14.092, 13.82], [-1.863, 8.964, 13.769], [-7.492, 11.136, 13.913], [-10.081, 13.694, 13.921], [0.369, 3.255, 13.884], [-4.544, 11.616, 13.926], [-4.987, 8.574, 13.917], [3.362, 3.695, 13.953], [-9.724, 11.416, 14.748], [-1.917, 3.674, 14.657], [-4.552, 6.293, 14.69], [-7.228, 8.895, 14.78], [0.653, 1.036, 14.795], [-1.063, 7.161, 15.391], [-3.616, 9.787, 15.5], [1.552, 4.612, 15.518], [-6.267, 12.415, 15.596], [-8.826, 14.952, 15.599], [1.174, 6.87, 16.45], [-2.731, 5.524, 16.463], [-1.374, 9.412, 16.496], [-6.59, 14.67, 16.57], [-3.995, 12.008, 16.606], [-7.914, 10.731, 16.645], [-10.539, 13.327, 16.641], [-0.105, 2.94, 16.598], [-5.314, 8.14, 16.62], [3.772, 4.247, 16.618], [-0.501, 5.189, 17.483], [-3.052, 7.738, 17.484], [-5.676, 10.359, 17.567], [-8.296, 12.978, 17.584], [2.128, 2.558, 17.572], [-3.921, 4.301, 18.218], [-6.531, 6.852, 18.252], [-9.185, 9.503, 18.307], [-11.745, 12.084, 18.326], [-1.369, 1.698, 18.252], [0.733, 6.378, 19.192], [-1.858, 8.96, 19.213], [-4.433, 11.593, 19.268], [-7.093, 14.16, 19.313], [3.339, 3.795, 19.3], [-2.235, 5.985, 19.268], [-4.876, 8.534, 19.289], [-7.49, 11.147, 19.336], [-10.075, 13.786, 19.392], [0.321, 3.344, 19.287], [-1.941, 3.743, 20.265], [-4.487, 6.274, 20.276], [-7.107, 8.919, 20.312], [-9.764, 11.524, 20.342], [0.687, 1.107, 20.325], [-1.069, 7.156, 21.033], [-3.626, 9.742, 20.997], [-6.28, 12.395, 21.041], [-8.849, 14.966, 21.094], [1.542, 4.583, 21.003]]}}, {"contact_face": "(100)", "contact_strains_percent": [6.5, -1.4], "area_angstrom2": 112.8, "formula": "Ga57Pt60Sb48Si49", "electron_barrier_eV": 0.28, "hole_barrier_eV": 0.26, "interface_energy_J_per_m2": 0.5, "rough_electron_barriers_at_the_semiconductors_upper_and_lower_faces_from_the_field_in_its_middle_eV": [0.44, 0.11], "k_mesh": [4, 2, 1], "largest_force_eV_per_angstrom": 0.071, "relaxation_settled": true, "thickest_mixed_layer_angstrom": 2.1, "contact_atoms": 109, "contact_atoms_over_3.6_angstrom_from_the_semiconductors": 67, "structure_from_the_learned_potential": {"lattice_angstrom": [[4.336, 8.672, 0.0], [-8.672, 8.672, 0.0], [-2.752, 1.177, 41.013]], "species": ["Pt", "Pt", "Pt", "Pt", "Pt", "Pt", "Pt", "Pt", "Pt", "Pt", "Si", "Si", "Si", "Si", "Si", "Si", "Si", "Si", "Ga", "Si", "Pt", "Pt", "Pt", "Pt", "Pt", "Pt", "Pt", "Pt", "Pt", "Ga", "Ga", "Pt", "Ga", "Sb", "Ga", "Ga", "Ga", "Sb", "Sb", "Sb", "Sb", "Sb", "Ga", "Ga", "Ga", "Ga", "Ga", "Ga", "Sb", "Sb", "Sb", "Sb", "Sb", "Sb", "Ga", "Ga", "Ga", "Ga", "Ga", "Ga", "Sb", "Sb", "Sb", "Sb", "Sb", "Sb", "Ga", "Ga", "Ga", "Ga", "Ga", "Ga", "Sb", "Sb", "Sb", "Sb", "Sb", "Sb", "Ga", "Ga", "Ga", "Ga", "Ga", "Ga", "Sb", "Sb", "Sb", "Sb", "Sb", "Sb", "Ga", "Ga", "Ga", "Ga", "Ga", "Ga", "Sb", "Sb", "Sb", "Sb", "Sb", "Sb", "Ga", "Ga", "Ga", "Ga", "Ga", "Ga", "Sb", "Sb", "Sb", "Sb", "Sb", "Sb", "Ga", "Ga", "Ga", "Ga", "Ga", "Ga", "Sb", "Sb", "Sb", "Sb", "Sb", "Ga", "Sb", "Ga", "Ga", "Ga", "Ga", "Ga", "Ga", "Ga", "Pt", "Pt", "Pt", "Pt", "Pt", "Pt", "Pt", "Pt", "Pt", "Pt", "Si", "Si", "Si", "Si", "Si", "Si", "Si", "Si", "Si", "Si", "Pt", "Pt", "Pt", "Pt", "Pt", "Pt", "Pt", "Pt", "Pt", "Pt", "Si", "Si", "Si", "Si", "Si", "Si", "Si", "Si", "Si", "Si", "Pt", "Pt", "Pt", "Pt", "Pt", "Pt", "Pt", "Pt", "Pt", "Pt", "Si", "Si", "Si", "Si", "Si", "Si", "Si", "Si", "Si", "Si", "Pt", "Pt", "Pt", "Pt", "Pt", "Pt", "Pt", "Pt", "Pt", "Pt", "Si", "Si", "Si", "Si", "Si", "Si", "Si", "Si", "Si", "Si"], "cartesian_positions_angstrom": [[-0.102, 10.339, -15.502], [0.833, 6.984, -15.51], [-4.123, 11.16, -15.493], [1.697, 3.509, -15.455], [-6.138, 8.721, -15.432], [-0.96, 13.92, -15.379], [-2.331, 4.208, -15.373], [-3.272, 7.663, -15.361], [2.781, 9.45, -15.384], [-4.907, 14.649, -15.348], [-4.089, 16.742, -14.393], [-2.367, 9.803, -14.377], [-3.182, 13.299, -14.304], [-1.546, 6.273, -14.226], [-0.688, 2.747, -14.128], [2.091, 5.545, -13.708], [1.089, 8.831, -13.618], [-5.672, 10.674, -13.602], [0.278, 12.368, -13.54], [-4.885, 7.328, -13.502], [-3.474, 11.396, -12.822], [0.224, 6.756, -12.784], [1.181, 3.415, -12.769], [-6.752, 8.612, -12.739], [-0.664, 10.202, -12.752], [-2.618, 7.934, -12.678], [3.325, 9.312, -12.65], [-1.546, 13.948, -12.615], [-1.596, 4.387, -12.584], [-3.522, 15.256, -11.664], [-3.541, 5.824, -11.671], [2.732, 6.4, -11.567], [1.444, 10.748, -11.479], [-5.279, 12.533, -11.144], [0.691, 1.727, -11.055], [0.519, 5.122, -10.868], [-2.007, 10.917, -10.807], [-2.209, 8.404, -10.072], [2.343, 8.52, -10.062], [-6.47, 8.521, -9.961], [-1.978, 13.364, -9.938], [-2.332, 4.143, -9.883], [0.032, 8.58, -8.57], [-4.323, 13.002, -8.582], [0.031, 4.389, -8.555], [-4.284, 8.678, -8.449], [-8.637, 8.689, -8.378], [-0.037, 13.057, -8.221], [0.025, 2.236, -6.937], [0.004, 6.484, -6.916], [-0.014, 10.761, -6.938], [-4.327, 6.578, -6.827], [-4.324, 10.869, -6.954], [-4.363, 15.137, -6.928], [-2.168, 15.176, -5.366], [-6.504, 10.84, -5.366], [2.168, 6.504, -5.366], [2.168, 10.84, -5.366], [-2.168, 6.504, -5.366], [-2.168, 10.84, -5.366], [-6.504, 8.672, -3.833], [-6.504, 13.008, -3.833], [2.168, 8.672, -3.833], [-2.168, 4.336, -3.833], [-2.168, 8.672, -3.833], [-2.168, 13.008, -3.833], [0.0, 13.008, -2.3], [-4.336, 8.672, -2.3], [-4.336, 13.008, -2.3], [4.336, 8.672, -2.3], [0.0, 4.336, -2.3], [0.0, 8.672, -2.3], [-4.336, 6.504, -0.766], [-4.336, 10.84, -0.766], [-4.336, 15.176, -0.766], [0.0, 2.168, -0.766], [0.0, 6.504, -0.766], [0.0, 10.84, -0.766], [2.168, 10.84, 0.766], [-2.168, 6.504, 0.766], [-2.168, 10.84, 0.766], [-2.168, 15.176, 0.766], [-6.504, 10.84, 0.766], [2.168, 6.504, 0.766], [-2.168, 4.336, 2.3], [-2.168, 8.672, 2.3], [-2.168, 13.008, 2.3], [-6.504, 8.672, 2.3], [-6.504, 13.008, 2.3], [2.168, 8.672, 2.3], [4.336, 8.672, 3.833], [0.0, 4.336, 3.833], [0.0, 8.672, 3.833], [0.0, 13.008, 3.833], [-4.336, 8.672, 3.833], [-4.336, 13.008, 3.833], [0.0, 2.168, 5.366], [0.0, 6.504, 5.366], [0.0, 10.84, 5.366], [-4.336, 6.504, 5.366], [-4.336, 10.84, 5.366], [-4.336, 15.176, 5.366], [-2.17, 15.14, 6.862], [-6.517, 10.869, 6.892], [2.132, 6.495, 6.926], [2.202, 10.868, 6.946], [-2.135, 6.506, 6.96], [-2.181, 10.811, 6.859], [-6.561, 8.639, 8.336], [-2.12, 12.955, 8.387], [-2.049, 8.737, 8.47], [1.989, 8.681, 8.471], [2.108, 4.325, 8.518], [-2.032, 4.353, 8.58], [-4.329, 8.561, 9.732], [4.229, 8.512, 9.791], [-4.297, 12.879, 9.874], [0.026, 12.483, 9.922], [-0.024, 9.784, 10.053], [0.102, 4.337, 10.317], [-4.228, 6.342, 11.174], [-4.593, 10.637, 11.305], [-0.373, 1.886, 11.454], [-4.158, 15.093, 11.421], [-0.164, 8.695, 12.711], [0.525, 5.117, 12.716], [-1.19, 12.198, 12.801], [-6.204, 6.98, 12.874], [-6.78, 10.567, 12.894], [-2.835, 6.086, 13.433], [3.238, 7.613, 13.478], [-1.922, 2.636, 13.528], [-4.599, 13.035, 13.562], [-3.663, 9.609, 13.579], [-0.124, 1.054, 14.528], [1.011, 7.045, 14.541], [0.185, 10.632, 14.577], [-1.902, 8.145, 14.611], [1.824, 3.79, 14.619], [-1.07, 4.74, 14.63], [-5.945, 8.854, 14.632], [-3.538, 15.091, 14.813], [-5.098, 5.381, 14.732], [-2.812, 11.695, 14.801], [1.957, 9.201, 15.486], [-4.16, 7.492, 15.562], [-3.283, 4.081, 15.583], [2.825, 5.807, 15.63], [-5.092, 10.987, 15.607], [-7.688, 8.371, 16.317], [0.105, 3.144, 16.226], [-1.597, 10.111, 16.287], [-0.717, 6.628, 16.309], [-2.478, 13.587, 16.445], [-0.82, 1.098, 17.329], [-2.518, 8.03, 17.337], [1.522, 7.329, 17.34], [0.627, 10.77, 17.334], [-1.651, 4.544, 17.378], [-6.314, 12.478, 17.384], [-5.464, 9.012, 17.395], [-4.287, 14.965, 17.495], [-3.401, 11.462, 17.453], [-4.573, 5.56, 17.448], [-1.118, 12.125, 18.405], [-6.343, 6.938, 18.429], [-7.223, 10.404, 18.36], [0.612, 5.216, 18.362], [-0.248, 8.679, 18.357], [-2.833, 6.079, 19.076], [-3.726, 9.524, 19.075], [-4.602, 13.003, 19.094], [3.205, 7.831, 19.094], [-1.979, 2.598, 19.054], [-1.067, 4.691, 20.101], [-1.926, 8.166, 20.072], [-2.814, 11.62, 20.122], [-3.68, 15.1, 20.174], [-0.188, 1.234, 20.101], [-5.091, 5.421, 20.162], [-5.965, 8.898, 20.145], [1.832, 3.684, 20.12], [0.969, 7.139, 20.109], [0.111, 10.614, 20.113], [-3.319, 4.034, 21.153], [-4.199, 7.511, 21.147], [-5.068, 10.977, 21.164], [2.742, 5.777, 21.164], [1.881, 9.244, 21.142], [-0.722, 6.648, 21.821], [-1.574, 10.116, 21.83], [-2.446, 13.598, 21.848], [-7.675, 8.388, 21.847], [0.142, 3.176, 21.834], [-1.625, 4.573, 22.846], [-2.507, 8.03, 22.804], [-3.34, 11.527, 22.815], [-4.221, 14.971, 22.887], [-0.782, 1.097, 22.852], [-4.522, 5.578, 22.893], [-5.425, 9.018, 22.899], [-6.257, 12.513, 22.842], [1.529, 7.31, 22.868], [0.684, 10.802, 22.888], [-1.104, 12.157, 23.928], [-6.311, 6.916, 23.968], [-7.192, 10.404, 23.906], [0.627, 5.22, 23.887], [-0.234, 8.688, 23.87], [-2.854, 6.056, 24.642], [-3.745, 9.477, 24.591], [-4.584, 13.002, 24.621], [3.222, 7.807, 24.609], [-2.004, 2.612, 24.642]]}, "structure_relaxed_in_r2scan": {"lattice_angstrom": [[4.336, 8.672, 0.0], [-8.672, 8.672, 0.0], [-2.715, 1.166, 40.957]], "species": ["Pt", "Pt", "Pt", "Pt", "Pt", "Pt", "Pt", "Pt", "Pt", "Pt", "Si", "Si", "Si", "Si", "Si", "Si", "Si", "Si", "Ga", "Si", "Pt", "Pt", "Pt", "Pt", "Pt", "Pt", "Pt", "Pt", "Pt", "Ga", "Ga", "Pt", "Ga", "Sb", "Ga", "Ga", "Ga", "Sb", "Sb", "Sb", "Sb", "Sb", "Ga", "Ga", "Ga", "Ga", "Ga", "Ga", "Sb", "Sb", "Sb", "Sb", "Sb", "Sb", "Ga", "Ga", "Ga", "Ga", "Ga", "Ga", "Sb", "Sb", "Sb", "Sb", "Sb", "Sb", "Ga", "Ga", "Ga", "Ga", "Ga", "Ga", "Sb", "Sb", "Sb", "Sb", "Sb", "Sb", "Ga", "Ga", "Ga", "Ga", "Ga", "Ga", "Sb", "Sb", "Sb", "Sb", "Sb", "Sb", "Ga", "Ga", "Ga", "Ga", "Ga", "Ga", "Sb", "Sb", "Sb", "Sb", "Sb", "Sb", "Ga", "Ga", "Ga", "Ga", "Ga", "Ga", "Sb", "Sb", "Sb", "Sb", "Sb", "Sb", "Ga", "Ga", "Ga", "Ga", "Ga", "Ga", "Sb", "Sb", "Sb", "Sb", "Sb", "Ga", "Sb", "Ga", "Ga", "Ga", "Ga", "Ga", "Ga", "Ga", "Pt", "Pt", "Pt", "Pt", "Pt", "Pt", "Pt", "Pt", "Pt", "Pt", "Si", "Si", "Si", "Si", "Si", "Si", "Si", "Si", "Si", "Si", "Pt", "Pt", "Pt", "Pt", "Pt", "Pt", "Pt", "Pt", "Pt", "Pt", "Si", "Si", "Si", "Si", "Si", "Si", "Si", "Si", "Si", "Si", "Pt", "Pt", "Pt", "Pt", "Pt", "Pt", "Pt", "Pt", "Pt", "Pt", "Si", "Si", "Si", "Si", "Si", "Si", "Si", "Si", "Si", "Si", "Pt", "Pt", "Pt", "Pt", "Pt", "Pt", "Pt", "Pt", "Pt", "Pt", "Si", "Si", "Si", "Si", "Si", "Si", "Si", "Si", "Si", "Si"], "cartesian_positions_angstrom": [[-0.09, 10.365, -15.501], [0.843, 6.966, -15.483], [-4.19, 11.106, -15.433], [1.663, 3.504, -15.457], [-6.135, 8.708, -15.427], [-0.966, 13.881, -15.375], [-2.376, 4.248, -15.308], [-3.341, 7.613, -15.264], [2.73, 9.382, -15.304], [-4.974, 14.606, -15.204], [-4.158, 16.708, -14.279], [-2.394, 9.75, -14.386], [-3.226, 13.242, -14.229], [-1.599, 6.278, -14.133], [-0.72, 2.782, -14.253], [2.031, 5.448, -13.582], [1.137, 8.821, -13.525], [-5.718, 10.571, -13.575], [0.215, 12.34, -13.529], [-4.882, 7.334, -13.399], [-3.521, 11.292, -12.775], [0.218, 6.754, -12.764], [1.118, 3.277, -12.79], [-6.776, 8.54, -12.693], [-0.685, 10.149, -12.776], [-2.639, 7.958, -12.576], [3.381, 9.559, -12.589], [-1.549, 13.95, -12.605], [-1.6, 4.33, -12.55], [-3.585, 15.16, -11.669], [-3.531, 5.798, -11.667], [2.691, 6.267, -11.439], [1.367, 10.803, -11.471], [-5.329, 12.391, -11.112], [0.87, 1.689, -10.942], [0.431, 5.015, -10.924], [-1.998, 10.845, -10.816], [-2.193, 8.37, -9.976], [2.416, 8.531, -10.109], [-6.461, 8.372, -9.876], [-2.004, 13.298, -9.939], [-2.392, 4.148, -9.816], [0.115, 8.592, -8.601], [-4.322, 13.01, -8.574], [0.054, 4.37, -8.569], [-4.274, 8.685, -8.398], [-8.645, 8.697, -8.342], [-0.106, 13.066, -8.172], [0.022, 2.239, -6.922], [0.015, 6.489, -6.934], [-0.011, 10.745, -6.934], [-4.332, 6.588, -6.802], [-4.331, 10.881, -6.932], [-4.371, 15.137, -6.924], [-2.168, 15.176, -5.366], [-6.504, 10.84, -5.366], [2.168, 6.504, -5.366], [2.168, 10.84, -5.366], [-2.168, 6.504, -5.366], [-2.168, 10.84, -5.366], [-6.504, 8.672, -3.833], [-6.504, 13.008, -3.833], [2.168, 8.672, -3.833], [-2.168, 4.336, -3.833], [-2.168, 8.672, -3.833], [-2.168, 13.008, -3.833], [0.0, 13.008, -2.3], [-4.336, 8.672, -2.3], [-4.336, 13.008, -2.3], [4.336, 8.672, -2.3], [0.0, 4.336, -2.3], [0.0, 8.672, -2.3], [-4.336, 6.504, -0.766], [-4.336, 10.84, -0.766], [-4.336, 15.176, -0.766], [0.0, 2.168, -0.766], [0.0, 6.504, -0.766], [0.0, 10.84, -0.766], [2.168, 10.84, 0.766], [-2.168, 6.504, 0.766], [-2.168, 10.84, 0.766], [-2.168, 15.176, 0.766], [-6.504, 10.84, 0.766], [2.168, 6.504, 0.766], [-2.168, 4.336, 2.3], [-2.168, 8.672, 2.3], [-2.168, 13.008, 2.3], [-6.504, 8.672, 2.3], [-6.504, 13.008, 2.3], [2.168, 8.672, 2.3], [4.336, 8.672, 3.833], [0.0, 4.336, 3.833], [0.0, 8.672, 3.833], [0.0, 13.008, 3.833], [-4.336, 8.672, 3.833], [-4.336, 13.008, 3.833], [0.0, 2.168, 5.366], [0.0, 6.504, 5.366], [0.0, 10.84, 5.366], [-4.336, 6.504, 5.366], [-4.336, 10.84, 5.366], [-4.336, 15.176, 5.366], [-2.174, 15.146, 6.861], [-6.508, 10.894, 6.9], [2.137, 6.497, 6.922], [2.206, 10.901, 6.932], [-2.143, 6.546, 6.945], [-2.184, 10.843, 6.864], [-6.536, 8.652, 8.307], [-2.138, 12.981, 8.417], [-2.031, 8.763, 8.465], [1.985, 8.706, 8.422], [2.172, 4.355, 8.531], [-2.001, 4.409, 8.535], [-4.311, 8.52, 9.709], [4.233, 8.565, 9.723], [-4.273, 12.843, 10.002], [0.064, 12.551, 9.867], [0.012, 9.848, 9.994], [0.134, 4.456, 10.285], [-4.223, 6.318, 11.218], [-4.734, 10.537, 11.338], [-0.408, 2.026, 11.257], [-4.216, 15.201, 11.42], [-0.134, 8.629, 12.693], [0.565, 5.09, 12.75], [-1.18, 12.138, 12.827], [-6.245, 6.922, 12.863], [-6.992, 10.422, 12.888], [-2.783, 6.018, 13.447], [3.241, 7.612, 13.546], [-1.85, 2.47, 13.508], [-4.613, 12.965, 13.634], [-3.682, 9.545, 13.558], [-0.13, 0.986, 14.715], [0.976, 7.008, 14.584], [0.183, 10.542, 14.599], [-1.876, 8.117, 14.579], [1.824, 3.652, 14.65], [-1.04, 4.621, 14.614], [-5.956, 8.772, 14.652], [-3.524, 15.012, 14.826], [-5.083, 5.31, 14.752], [-2.779, 11.61, 14.79], [1.951, 9.144, 15.543], [-4.149, 7.436, 15.5], [-3.256, 3.984, 15.506], [2.8, 5.743, 15.594], [-5.076, 10.897, 15.585], [-7.666, 8.268, 16.378], [0.087, 3.046, 16.256], [-1.599, 10.045, 16.315], [-0.745, 6.543, 16.301], [-2.475, 13.516, 16.438], [-0.839, 0.991, 17.437], [-2.553, 7.942, 17.29], [1.533, 7.257, 17.366], [0.665, 10.716, 17.365], [-1.696, 4.446, 17.339], [-6.294, 12.434, 17.402], [-5.421, 8.978, 17.408], [-4.336, 14.866, 17.474], [-3.446, 11.397, 17.427], [-4.539, 5.512, 17.47], [-1.107, 12.076, 18.379], [-6.325, 6.877, 18.4], [-7.213, 10.344, 18.358], [0.61, 5.146, 18.337], [-0.239, 8.62, 18.336], [-2.817, 6.02, 19.067], [-3.715, 9.473, 19.074], [-4.593, 12.949, 19.101], [3.205, 7.747, 19.115], [-1.984, 2.552, 19.081], [-1.016, 4.663, 20.057], [-1.896, 8.119, 20.025], [-2.767, 11.58, 20.088], [-3.62, 15.066, 20.135], [-0.162, 1.189, 20.112], [-5.142, 5.329, 20.182], [-6.01, 8.81, 20.15], [1.795, 3.615, 20.138], [0.928, 7.086, 20.148], [0.054, 10.534, 20.132], [-3.337, 3.965, 21.128], [-4.219, 7.44, 21.129], [-5.087, 10.905, 21.132], [2.726, 5.717, 21.142], [1.849, 9.182, 21.144], [-0.744, 6.577, 21.832], [-1.592, 10.055, 21.85], [-2.475, 13.529, 21.859], [-7.67, 8.312, 21.867], [0.126, 3.109, 21.834], [-1.676, 4.474, 22.805], [-2.55, 7.948, 22.773], [-3.406, 11.436, 22.776], [-4.285, 14.884, 22.844], [-0.816, 1.009, 22.816], [-4.491, 5.522, 22.911], [-5.358, 8.996, 22.93], [-6.221, 12.455, 22.862], [1.566, 7.244, 22.939], [0.725, 10.754, 22.913], [-1.082, 12.111, 23.903], [-6.309, 6.892, 23.915], [-7.167, 10.351, 23.872], [0.64, 5.155, 23.86], [-0.203, 8.646, 23.865], [-2.848, 6.048, 24.628], [-3.712, 9.446, 24.61], [-4.586, 12.961, 24.623], [3.231, 7.76, 24.637], [-1.989, 2.563, 24.632]]}}], "notes_on_the_results": {"notes": ["at electron barriers under 0.20 eV the Fermi level is inside r²SCAN's own conduction band, whose electrons may hold the barrier up", "in 1 of its 2 cells the two crystals have mixed, so the interface isn't abrupt: the barrier there is that of the mixed layer found, and not of the contact's own crystal and face, and the interface energy includes the heat of that reaction, as far as this thin cell and short search let it go", "the search could add or remove atoms at the chemical potentials given, as if from a reservoir, and the interface energy includes what that gained; had the two crystals been their only source, with pure elements left over, the same cells would give 1.08 J/m², or less if those elements reacted in turn", "the calculated gap is 0.2 to 0.4 eV narrower than the measured one"]}, "run_times": ["structure search with the learned potential PET-MAD, 2 runs (194 to 214 atoms): 1,458 to 1,479 s each on 16 vCPUs (AMD EPYC).", "r²SCAN relaxation in our DFT code, 2 runs (194 to 214 atoms): 258 to 510 s each on 60 vCPUs (Intel Xeon).", "r²SCAN single point in our DFT code (194 atoms): 482 s on 60 vCPUs (AMD EPYC).", "r²SCAN single point in our DFT code (214 atoms): 218 s on 60 vCPUs (Intel Xeon)."]}